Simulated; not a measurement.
{"formula": "Sr3Ag4Al2", "space_group": "C2/m", "property": "electric field gradients and quadrupole couplings", "method": {"name": "r²SCAN", "program": "dft", "known_error": "In our tests on 74 crystals, 83 quadrupole couplings of various elements lay typically 10% from the measured ones, and within 25% four times in five, though small ones can be far off."}, "notes": ["The gradients are for atoms at rest. Vzz is the tensor's principal value of largest size. A coupling is the size of eQVzz/h, for the isotope's tabulated quadrupole moment Q (Stone, IAEA, INDC(NDS)-0833, 2021). A site's number counts its element's sites in the structure's order."], "caution": "Some of these results are doubtful; see the notes after them.", "values": {"sites": {"Sr1": {"Vzz_1e21_V_per_m2": -2.26, "asymmetry": 0.8, "isotope": "87Sr", "quadrupole_coupling_size_MHz": 16.7, "highest_NQR_line_MHz": 2.63}, "Sr2": {"Vzz_1e21_V_per_m2": 1.36, "asymmetry": 0.92, "isotope": "87Sr", "quadrupole_coupling_size_MHz": 10.0, "highest_NQR_line_MHz": 1.55}, "Ag1": {"Vzz_1e21_V_per_m2": -8.74, "asymmetry": 0.44}, "Ag2": {"Vzz_1e21_V_per_m2": 12.1, "asymmetry": 0.71}, "Al": {"Vzz_1e21_V_per_m2": 1.88, "asymmetry": 0.6, "Vzz_axis": "towards a neighbouring Ag", "isotope": "27Al", "quadrupole_coupling_size_MHz": 6.68, "highest_NQR_line_MHz": 1.89}}}, "structure": {"cell": {"a": 11.6, "b": 4.727, "c": 9.18, "beta": 111.24}, "sites": [["Sr", "2a", 0, 0, 0], ["Sr", "4i", 0.3696, 0, 0.3069], ["Ag", "4i", 0.1084, 0, 0.4199], ["Ag", "4i", 0.2757, 0, 0.9237], ["Al", "4i", 0.3306, 0, 0.6611]], "relaxed_in": "r²SCAN", "starting_structure": "a calculated one from the Alexandria database"}, "ground_state": {"method": "r²SCAN", "program": "dft", "energy_above_hull_meV_per_atom": 36, "magnetic_order": "none"}, "notes_on_the_results": {"notes": ["By Löwdin's projections, Al's p orbital along the axis of Vzz holds 0.77 electrons, and the two across it 0.89 each on average. These counts move charge from anions to cations, so they compare only between sites with like neighbours, and to about 0.03 electron. In our tests an imbalance of under 0.2 electron followed the gradient poorly.", "At Sr1, Sr2, Ag1 and Ag2, a coarser mesh of k-points may change the gradient by up to a quarter, or by 0.04 × 10²¹ V/m² where it is small.", "Where the asymmetry is near 1, Vzz's sign and axis say little."]}, "run_times": {"this_property": ["r²SCAN single point with electric field gradients, 2 runs (9 atoms): 14 s (810 k-points) and 28 s (1,728 k-points) on 16 vCPUs (AMD EPYC).", "r²SCAN single point (9 atoms, 480 k-points): 17 s on 16 vCPUs (AMD EPYC).", "Together these used 16 vCPU-minutes."]}}